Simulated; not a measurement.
{"formula": "AgAlSeS", "space_group": "Cc", "property": "point defect", "of": {"defect": "Mg on Al's site"}, "method": {"name": "r²SCAN supercell at one k-point, searched from several starting structures in PBEsol, corrected for its size, and set against HSE06's band edges", "program": "VASP 6.6.1, with our DFT code for the band edges and the permittivity, and pydefect 0.10.1 for the correction", "known_error": "Twenty-four acceptors' levels were 0.26 eV from measured ones on average, and mostly too deep; formation energies were 0.5 eV off for Schottky and Frenkel pairs, nearly all in halides, and a like calculation of neutral oxygen vacancies was 0.8 eV off."}, "notes": ["Charges from +1 to −1 were calculated, in a supercell of 48 atoms whose images lie 10.7 Å apart. There, at one mean-value k-point, away from Γ, VASP relaxed ten defect structures with PBEsol, and then, with r²SCAN, the best at each charge that the defect held. A relaxation stops, often at its first step in the second functional, once it is predicted to gain under 4 meV more in the first or 8 meV in the second, and that gain is counted. One that runs out of steps may have up to 50 meV left. The size correction (after Kumagai and Oba) uses a static permittivity of 7.8 to 8.3 by axis.", "The remaining notes are on the crystal's structure and ground state.", "r²SCAN puts Cu's and Ag's filled d levels too high, so such a compound's gap is typically 0.6 to 1.1 eV too narrow, and can close."], "caution": "Some of these results are doubtful; see the notes after them.", "values": {"host_band_gap_eV": 2.68, "stable_charges": [0, -1], "transition_levels": [{"charges": "0/-1", "above_valence_band_eV": 0.19, "below_conduction_band_eV": 2.49, "kind": "probably a shallow acceptor"}], "formation_energy_with_fermi_level_at_valence_band_top_eV": {"0": 1.44, "-1": 1.63}, "formation_energy_with_fermi_level_in_mid_gap_eV": 0.29, "growth_for_these_energies": {"favours_the_defect": "most", "chemical_potentials_from_elements_at_0_K_eV": {"Mg": -2.97, "Al": -2.7}, "in_equilibrium_with": ["solid AgAlS₂ from the Materials Project", "solid AgAlSe₂ from the Materials Project", "solid AgSe₂ (structure by analogy)", "solid MgS from the Materials Project", "solid Ag₉AlSe₆ from the Materials Project"]}, "unpaired_electrons": {"0": 1, "-1": 0}}, "structure": {"cell": {"a": 8.291, "b": 8.303, "c": 6.677, "beta": 127.36}, "sites": [["Ag", "4a", 0, 0.1414, 0], ["Al", "4a", 0.016, 0.3799, 0.5011], ["Se", "4a", 0.1545, 0.1399, 0.747], ["S", "4a", 0.1173, 0.4013, 0.2543]], "relaxed_in": "r²SCAN", "starting_structure": "a calculated one, made by putting other elements into a structure from the Materials Project or the Crystallography Open Database and relaxing it with the learned potential PET-OMat"}, "ground_state": {"method": "r²SCAN", "program": "our DFT code", "energy_above_hull_meV_per_atom": 4, "magnetic_order": "none"}, "notes_on_the_results": {"notes": ["Aligned by the mean electrostatic potential, HSE06's valence-band top lies 0.47 eV below r²SCAN's, and its conduction-band bottom 0.11 eV above r²SCAN's, whose gap is 2.10 eV with the supercell's settings. Unless it is said below, a deep level stays put while those edges move, so its depth changes by that edge's shift.", "At a charge of 0 the hole has a wide orbital made of the band's own states, so that hole's energy is counted from the valence-band top, and moves with it from r²SCAN to HSE06.", "At a charge of −1, it has 2 S at 2.40 Å and 2 Se at 2.52 Å, where Al had 2 S at 2.27 Å and 2 Se at 2.39 Å. At a charge of 0, with one unpaired electron, it has 2 S at 2.41 Å and 2 Se at 2.54 Å, where Al had 2 S at 2.27 Å and 2 Se at 2.39 Å.", "These energies put the crystal 4 meV per atom above its competing phases of other formulas, which is within the functional's error, so it is taken as level with them, which narrows the chemical potentials' range or fixes them.", "The following capture's numbers are only for information, and aren't settled, since a carrier has a wide orbital, which so small a cell confines. At a charge of 0 the defect can capture an electron from the conduction-band bottom, which frees 2.49 eV. The atoms then move, by 0.8 amu^½ Å in mass-weighted distance, and give 0.09 eV to phonons, so the emission peaks at 2.39 eV. Of that relaxation, 0.08 eV is the correction for the cell's size, mostly for the ions' polarisation beyond it. The motion and its forces are only those within the cell. They relax too little within the cell for the phonons' energy to be told from noise, but by a classical estimate the band is 0.16 eV wide at half its height at 300 K. As it came, that energy is 32 meV, for a Huang–Rhys factor of 2.9, which is only for information. The two states' parabolas cross 15.3 eV up, which is the classical barrier to capture without light. Any error in HSE06's gap passes into these energies.", "These further numbers aren't settled. At a charge of 0 the search for a trapped hole found one that is bound by 0.59 eV, but only 23% of it lies on its leading atom. The distortion that traps the hole costs 0.17 eV, so that its light would peak at 1.93 eV.", "With the Fermi level at the valence-band top, the formation energy is 2.36 eV at a charge of +1. By these runs that charge is never stable, and in a larger cell the defect may not keep it.", "With the Fermi level less than 1.05 eV below the conduction-band bottom its energy is below zero, so it would form until it had pushed the Fermi level back.", "The level (0/−1) is probably shallow, since nearly all of its depth is the correction for the cell's size. Only the nearest neighbours are listed, so longer bonds may be left out. HSE06 often makes so wide a gap too narrow, by a few tenths of an eV or, in the widest, by over 2 eV, so levels may lie further from one edge or both than is given, and one just inside the true gap may be missed. The edges' error also passes into the formation energies of charged states, and of those with a shallow or localised carrier."]}, "run_times": {"this_property": ["Our DFT code, r²SCAN single point (8 atoms, 60 k-points): 10 s on 4 vCPUs (AMD EPYC).", "Our DFT code, HSE06 single point with band energies (8 atoms, 60 k-points, bands at 3 k-points): 54 s on 16 vCPUs (AMD EPYC).", "Our DFT code, r²SCAN single point with band energies (8 atoms, 5×5×5 k-mesh, bands at 4 k-points): 14 s on 4 vCPUs (AMD EPYC).", "Our DFT code, r²SCAN DFPT Γ-point phonons, permittivity and Born charges with their ground state (8 atoms, 80 k-points, further k-points of its own for the field's response): 42 s on 16 vCPUs (AMD EPYC).", "pydefect, finite-size charge corrections, 17 runs: 2 to 4 s each on 4 vCPUs (AMD EPYC), summing to 43 s.", "Its runs, timed or not, include those on the perfect crystal, and any on an element, but not those behind its hull of competing phases."]}}